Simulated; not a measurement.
{"formula": "BaAl4Sb2O12", "space_group": "I4/m", "property": "surface energy and band edges", "of": {"face": "(1 1 0)", "termination": "half a plane of Ba, with 3 O at 0.33 Å beneath it as cut"}, "method": {"name": "r²SCAN on a slab, with HSE06 for the band edges that are marked so", "program": "dft", "known_error": "In our tests on ten faces, ionisation energies were on average 0.4 eV off in HSE06 and 0.8 in r²SCAN, and up to 1.1 and 1.7 too low (MgO), and seven faces' affinities 0.3 and 0.4 eV off on average, and up to 0.9 and 1.2; the surface energy is untested."}, "notes": ["The band edges are the crystal's own, and leave out the face's states in the gap.", "The cut leaves half of one plane on each side, and a face that ends in a whole plane can have very different values.", "The cut breaks 13.0 Ba–O (2.73 to 3.11 Å), 6.5 Al–O (1.95 Å) and 3.3 Sb–O (2.02 Å) bonds per nm², for the two new faces together.", "The slab is bare and stoichiometric. A learned potential (PET-OMat) chose its cut and starting positions, from which r²SCAN relaxed it, with its middle held. A reconstruction may have been missed.", "The values leave out spin–orbit coupling.", "The remaining notes are on the crystal's structure and ground state.", "The gap in r²SCAN is typically 20 to 30% too narrow, by our tests."], "caution": "Some of these results are doubtful; see the notes after them.", "structure": {"cell": {"a": 9.88, "c": 8.784}, "sites": [["Ba", "4e", 0, 0, 0.2153], ["Al", "16i", 0.1499, 0.3341, 0.1654], ["Sb", "8h", 0.1628, 0.6495, 0], ["O", "8h", 0.1495, 0.1997, 0], ["O", "8h", 0.1582, 0.4525, 0], ["O", "16i", 0.0382, 0.6688, 0.1743], ["O", "16i", 0.1564, 0.2024, 0.3315]], "relaxed_in": "r²SCAN", "starting_structure": "a calculated one from the Materials Project", "slab": {"atoms": 114, "thickness_A": 21.0, "surface_cell": {"a": 8.25, "b": 8.25, "gamma": 115.7}}}, "values": {"surface_energy_J_per_m2": 1.14, "ionisation_energy_eV": 5.95, "electron_affinity_eV": 1.57, "ionisation_energy_hse06_eV": 6.73, "electron_affinity_hse06_eV": 1.27, "gap_at_face_eV": 3.45, "empty_surface_states_below_conduction_bottom_eV": 0.93, "tensile_surface_stress_averaged_over_directions_N_per_m": 1.7, "outer_atoms_move_out_from_slab_middle_A": {"Ba": -0.34}}, "ground_state": {"method": "r²SCAN", "program": "dft", "energy_above_hull_meV_per_atom": 0, "magnetic_order": "none"}, "notes_on_the_results": {"notes": ["The surface stress isn't converged with thickness: a thinner slab gives 2.1 N/m."]}, "run_times": {"this_property": ["The learned potential PET-OMat, first guess at the structure, which DFT may not use (38 atoms): 11 s on 4 vCPUs (Intel Xeon).", "The learned potential PET-OMat, screening and relaxations of candidate slabs, 4 runs: from 2.5 min (at most 128 atoms, 1 face) to 10 min (at most 200 atoms, 5 faces) on 16 vCPUs (AMD EPYC), summing to 23 min.", "r²SCAN relaxation in a fixed cell, 8 runs (4 k-points, cell with vacuum): from 29 s (76 atoms, 6 steps) to 2.1 min (190 atoms, 8 steps) on 16 vCPUs (AMD EPYC), summing to 8.3 min.", "r²SCAN single point, 12 runs (cell with vacuum): from 12 s (76 atoms, 4 k-points) to 97 s (190 atoms, 9 k-points) on 16 vCPUs (AMD EPYC), summing to 8.6 min.", "r²SCAN single point, 3 runs (38 atoms): from 35 s to 41 s (both of those: 36 k-points) on 4 vCPUs (AMD EPYC), summing to 1.9 min.", "r²SCAN single point with band energies, 4 runs (9 k-points, cell with vacuum): from 89 s (114 atoms, bands at 20 k-points) to 3.4 min (190 atoms, bands at 17 k-points) on 16 vCPUs (AMD EPYC), summing to 9.0 min.", "r²SCAN single point with band energies (38 atoms, 3×3×3 k-mesh, bands at 1 k-point): 18 s on 4 vCPUs (AMD EPYC).", "HSE06 single point (38 atoms, 3×3×3 k-mesh): 18 s on 16 vCPUs (AMD EPYC).", "HSE06 single point, 4 runs (4 k-points, cell with vacuum): from 72 s (76 atoms) to 3.9 min (114 atoms) on 16 vCPUs, summing to 11 min.", "Together these used 16 vCPU-hours.", "These runs were for 4 cuts of its faces together."]}}